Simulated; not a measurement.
{"formula": "ScAg2Au8", "space_group": "C2/m", "property": "orbital make-up of the electronic states", "method": {"name": "r²SCAN, with Löwdin's projections of the states", "program": "our DFT code", "known_error": "In our tests on 61 crystals, our DFT code and VASP agreed within 0.05 eV on a centre and 1 point on a share nine times in ten, but another choice of orbitals often changes a share by 10 to 60% of itself, and typically moves a centre by 0.1 eV, or by 0.3 for an early metal's d and 0.7 for a metal's p."}, "notes": ["Our DFT code projects the states on free atoms' orbitals, made orthogonal by Löwdin's method, and our own script averages over energy, so counts and shares are approximate.", "A shell's centre is the mean energy of the middle 80% of its filled states, over all its element's atoms, and its marks are the means around their 10% and 90% points. Its count includes its share of the bonds, so a formally empty shell has one too.", "Energies are from the Fermi level, and states are counted down to −12 eV, or −17 for Sc 3d. A shell may have gaps between its marks, so its centre is a mean and needn't be a level. Weight in a distant band can pull a mark far out, and the centre too.", "Densities of states are of both spins, and are converged to about 5%, except beside narrow peaks and in dips. Those at the Fermi level are averaged over about 0.1 eV, so beside a steep edge they take in its tail.", "The d shell of Sc is wide enough to take in part of the neighbours' states, so its weight in the filled states and at the Fermi level can be too high.", "These states are calculated without spin–orbit coupling, which would split Au 5d."], "caution": "Some of these results are doubtful; see the notes after them.", "structure": {"cell": {"a": 14.979, "b": 4.105, "c": 6.54, "beta": 105.44}, "sites": [["Sc", "2a", 0, 0, 0], ["Ag", "4i", 0.2756, 0, 0.3664], ["Au", "4i", 0.092, 0, 0.4488], ["Au", "4i", 0.1809, 0, 0.9136], ["Au", "4i", 0.3637, 0, 0.8189], ["Au", "4i", 0.4556, 0, 0.2712]], "relaxed_in": "r²SCAN", "starting_structure": "a calculated one from the Alexandria database"}, "values": {"filled_shells": {"Sc 3d": {"electrons_per_atom": 1.9, "centre_eV": -3.05, "lower_mark_eV": -6.4, "upper_mark_eV": -0.3}, "Ag 4d": {"electrons_per_atom": 9.9, "centre_eV": -4.57, "lower_mark_eV": -6.3, "upper_mark_eV": -3.0}, "Au 5d": {"electrons_per_atom": 9.7, "centre_eV": -4.54, "lower_mark_eV": -6.4, "upper_mark_eV": -2.7}}, "states_at_the_fermi_level_per_eV_per_atom": 0.28, "mean_states_per_eV_per_atom_in_ranges_from_the_fermi_level": {"−1.5 to 0 eV": 0.3, "−0.3 to 0 eV": 0.29, "0 to 0.3 eV": 0.26, "0 to 1.5 eV": 0.35}, "shares_at_the_fermi_level_percent": {"Sc 3d": 22, "Au 5d": 17, "Ag 4d": 3, "the rest": 58}, "states_at_the_fermi_level_per_eV_per_atom_of_its_element": {"Sc 3d": 0.68, "Ag 4d": 0.043, "Au 5d": 0.066}}, "ground_state": {"method": "r²SCAN", "program": "our DFT code", "energy_above_hull_meV_per_atom": 14, "magnetic_order": "none"}, "notes_on_the_results": {"notes": ["Within 1.5 eV of the Fermi level the density of states, per eV and atom and averaged over about 0.1 eV, is highest (0.57) at the upper end of that range. Within 1.5 eV of the Fermi level it is lowest (0.25) at +0.20 eV.", "The rest of the states lies in shells that aren't named, such as most elements' outer s, or in no orbital, as between the atoms. At the Fermi level it is so large that the named shells are a poor description. Most metals' empty p shells aren't projected on, so their neighbours' counts and shares take in part of that weight."]}, "run_times": {"this_property": ["Our DFT code, r²SCAN single point with density of states (11 atoms, 486 k-points, 3,179-point k-mesh for the density of states): 75 s on 16 vCPUs (AMD EPYC)."]}}